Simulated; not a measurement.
{"series": "Cu on La's site in different crystals", "what_changes": "the host, in order of its band gap", "about": "These values are gathered from the members' own records, and the series may have further members that aren't given here. A pair of members is compared in the methods that have both. The methods disagree on it if two put it in opposite orders, each by more than any stated margin, and it's otherwise too close to tell if one is within that margin. Signs are counted likewise. A percentage is null where the mean size is within the margin. Agreement between methods doesn't show that they're right.", "quantities": [{"quantity": "the donor level, at which it stops being positive, in eV below the conduction-band bottom", "methods_and_checks": ["Each member is one guest atom in a supercell at one k-point, corrected for the cell's size, and usually by a larger cell in r²SCAN, which in narrow gaps has four. With VASP its structures were searched for in PBEsol and relaxed in r²SCAN, with rVV10 where that is named. The hybrids HSE06 and DD-RSH-CAM, in our DFT code, start mainly from those and from each other's, and r²SCAN's levels are set against HSE06's band edges, so the three aren't independent. Spin–orbit coupling is left out. Where an element has several sites, members may be on different ones. A value that isn't settled is left out, and the members' own records have further doubts. On 104 measured levels r²SCAN was 14% of the gap off on average, which passed our mark. It missed on 3d metals on a site and in Ge. On 105 measured levels HSE06 was 13% of the gap off on average, which passed our mark. It missed on 3d metals on a site, on interstitials and in Ge. On 98 measured levels DD-RSH-CAM was 16% of the gap off on average, which passed our mark. It missed on 3d metals on a site, on interstitials, in Ge, on single acceptors, on interstitial hydrogen and on 3d metals. The tests of the method as it's run here weren't blind: the calculation, and our rules for which values count, were refined after results on those cases had been seen, though nothing was fitted to them. In earlier blind tests against measurement, all three passed our mark on hydrogen and missed it on single donors, and r²SCAN passed it on 3d metals and missed it on single acceptors. A level in the gap is never negative, so the tally of signs says nothing here."], "members": [{"member": "La2O3 (Ia-3)", "note": "None is counted, though there may be one, in r²SCAN. It isn't settled in HSE06 and DD-RSH-CAM. It has no larger supercell."}, {"member": "La2O3 (P-3m1)", "note": "It is (+2/0) in r²SCAN. It is (+1/−1) in DD-RSH-CAM. It has no larger supercell.", "r²SCAN": 4.17, "HSE06": 3.96, "DD-RSH-CAM": 4.05}, {"member": "LaAlO3 (R-3c)", "note": "It is (+2/0) in r²SCAN. It is (+1/−1) in HSE06 and DD-RSH-CAM.", "r²SCAN": 4.84, "HSE06": 4.81, "DD-RSH-CAM": 4.98}], "agreement": {"margin": 0.05, "all methods": {"on_each_member's_sign": {"agree": 2, "disagree": 0}, "on_each_pair's_order": {"agree": 1, "disagree": 0}}, "HSE06 against r²SCAN": {"on_each_member's_sign": {"agree": 2, "disagree": 0}, "on_each_pair's_order": {"agree": 1, "disagree": 0}, "mean_difference": -0.12, "mean_absolute_difference_as_percent_of_the_mean_size": 2.7, "mean_absolute_difference_in_changes_between_members_as_percent_of_their_mean_size": 26.9}, "DD-RSH-CAM against r²SCAN": {"on_each_member's_sign": {"agree": 2, "disagree": 0}, "on_each_pair's_order": {"agree": 1, "disagree": 0}, "mean_difference": 0.01, "mean_absolute_difference_as_percent_of_the_mean_size": 2.9, "mean_absolute_difference_in_changes_between_members_as_percent_of_their_mean_size": 38.8}}}, {"quantity": "the acceptor level, at which it turns negative, in eV above the valence-band top", "methods_and_checks": ["Each member is one guest atom in a supercell at one k-point, corrected for the cell's size, and usually by a larger cell in r²SCAN, which in narrow gaps has four. With VASP its structures were searched for in PBEsol and relaxed in r²SCAN, with rVV10 where that is named. The hybrids HSE06 and DD-RSH-CAM, in our DFT code, start mainly from those and from each other's, and r²SCAN's levels are set against HSE06's band edges, so the three aren't independent. Spin–orbit coupling is left out. Where an element has several sites, members may be on different ones. A value that isn't settled is left out, and the members' own records have further doubts. On 104 measured levels r²SCAN was 14% of the gap off on average, which passed our mark. It missed on 3d metals on a site and in Ge. On 105 measured levels HSE06 was 13% of the gap off on average, which passed our mark. It missed on 3d metals on a site, on interstitials and in Ge. On 98 measured levels DD-RSH-CAM was 16% of the gap off on average, which passed our mark. It missed on 3d metals on a site, on interstitials, in Ge, on single acceptors, on interstitial hydrogen and on 3d metals. The tests of the method as it's run here weren't blind: the calculation, and our rules for which values count, were refined after results on those cases had been seen, though nothing was fitted to them. In earlier blind tests against measurement, all three passed our mark on hydrogen and missed it on single donors, and r²SCAN passed it on 3d metals and missed it on single acceptors. A level in the gap is never negative, so the tally of signs says nothing here."], "members": [{"member": "La2O3 (Ia-3)", "note": "It isn't settled in DD-RSH-CAM. It has no larger supercell.", "r²SCAN": 1.75, "HSE06": 1.34}, {"member": "La2O3 (P-3m1)", "note": "It is (+1/−1) in DD-RSH-CAM. It has no larger supercell.", "r²SCAN": 1.88, "HSE06": 1.51, "DD-RSH-CAM": 2.18}, {"member": "LaAlO3 (R-3c)", "note": "It is (+1/−1) in HSE06 and DD-RSH-CAM.", "r²SCAN": 1.14, "HSE06": 0.67, "DD-RSH-CAM": 1.44}], "agreement": {"margin": 0.05, "all methods": {"on_each_member's_sign": {"agree": 3, "disagree": 0}, "on_each_pair's_order": {"agree": 3, "disagree": 0}}, "HSE06 against r²SCAN": {"on_each_member's_sign": {"agree": 3, "disagree": 0}, "on_each_pair's_order": {"agree": 3, "disagree": 0}, "mean_difference": -0.417, "mean_absolute_difference_as_percent_of_the_mean_size": 26.2, "mean_absolute_difference_in_changes_between_members_as_percent_of_their_mean_size": 13.5}, "DD-RSH-CAM against r²SCAN": {"on_each_member's_sign": {"agree": 2, "disagree": 0}, "on_each_pair's_order": {"agree": 1, "disagree": 0}, "mean_difference": 0.3, "mean_absolute_difference_as_percent_of_the_mean_size": 19.9, "mean_absolute_difference_in_changes_between_members_as_percent_of_their_mean_size": 0.0}}}, {"quantity": "formation energy from the elements at 0 K, with the Fermi level in mid-gap, in eV", "methods_and_checks": ["The guest comes from its element at 0 K, and any atom that it replaces returns to its own, so no compound limits their chemical potentials. The Fermi level is in the middle of HSE06's gap, and each method has its own lowest charge there. The elements have r²SCAN's structures and magnetic orders in each method, but for weak moments and moves worth under 0.05 eV, and any change that r²SCAN found in a larger supercell is added in each. Unless it's noted otherwise, the r²SCAN and rev-vdW-DF2 values are VASP's, shifted by our DFT code's difference from it on single points in r²SCAN. The HSE06 value comes from the same code and supercells as its levels, with no dispersion forces. The rev-vdW-DF2 value comes from single points in VASP on r²SCAN's structures and spins, at each charge within 0.5 eV of the lowest in r²SCAN. HSE06's and rev-vdW-DF2's formation energies haven't been checked against measurements."], "members": [{"member": "La2O3 (Ia-3)", "note": "It has no larger supercell.", "r²SCAN": 8.46, "rev-vdW-DF2": 7.87}, {"member": "La2O3 (P-3m1)", "note": "HSE06's value rests on elemental La, and a hybrid is poorly suited to a metal with partly filled d bands. It has no larger supercell.", "r²SCAN": 7.71, "HSE06": 7.42, "rev-vdW-DF2": 7.16}, {"member": "LaAlO3 (R-3c)", "note": "HSE06's value rests on elemental La, and a hybrid is poorly suited to a metal with partly filled d bands.", "r²SCAN": 9.07, "HSE06": 8.39, "rev-vdW-DF2": 8.56}], "agreement": {"margin": 0.1, "all methods": {"on_each_member's_sign": {"agree": 3, "disagree": 0}, "on_each_pair's_order": {"agree": 3, "disagree": 0}}, "rev-vdW-DF2 against r²SCAN": {"on_each_member's_sign": {"agree": 3, "disagree": 0}, "on_each_pair's_order": {"agree": 3, "disagree": 0}, "mean_difference": -0.55, "mean_absolute_difference_as_percent_of_the_mean_size": 6.5, "mean_absolute_difference_in_changes_between_members_as_percent_of_their_mean_size": 5.9}, "HSE06 against r²SCAN": {"on_each_member's_sign": {"agree": 2, "disagree": 0}, "on_each_pair's_order": {"agree": 1, "disagree": 0}, "mean_difference": -0.485, "mean_absolute_difference_as_percent_of_the_mean_size": 5.8, "mean_absolute_difference_in_changes_between_members_as_percent_of_their_mean_size": 28.7}}}]}